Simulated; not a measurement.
{"formula": "Cr3C2", "space_group": "Pnma", "property": "relaxed structure and ground state", "method": {"name": "BEEF-vdW", "program": "VASP 6.6.1", "in_general": "The crystal is relaxed with density functional theory in VASP, a plane-wave PAW code, using BEEF-vdW, a nonlocal van der Waals functional that was trained on molecules, solids and surfaces, with spin. DFT starts from a learned potential's guess (PET-MAD or PET-OMat) where that lies near the starting structure, and from the starting structure too where the guess goes far. A few collinear magnetic orders are tried wherever a moment survives, and the relaxation keeps the starting symmetry unless such an order lowers it. All this is at 0 K, for perfectly ordered crystals, without zero-point energy, spin–orbit coupling or a Hubbard U. VASP gives the energies, forces and stresses, and our own optimiser moves the atoms and the cell, with the stress corrected for the finite cutoff."}, "structure": {"cell": {"a": 5.484, "b": 2.794, "c": 11.466}, "sites": [["Cr", "4c", 0.0147, 0.25, 0.097], ["Cr", "4c", 0.1863, 0.25, 0.7264], ["Cr", "4c", 0.3678, 0.25, 0.9316], ["C", "4c", 0.0977, 0.25, 0.2972], ["C", "4c", 0.2388, 0.25, 0.5484]], "relaxed_in": "BEEF-vdW", "starting_structure": "a measured one from the Crystallography Open Database", "before_relaxation": {"space_group": "Pnma", "cell": {"a": 5.533, "b": 2.829, "c": 11.472}, "sites": [["Cr", "4c", 0.0163, 0.25, 0.0983], ["Cr", "4c", 0.1808, 0.25, 0.7265], ["Cr", "4c", 0.3691, 0.25, 0.9313], ["C", "4c", 0.0993, 0.25, 0.2939], ["C", "4c", 0.2404, 0.25, 0.5469]]}}, "values": {"volume_Å3_per_atom": 8.79, "density_g_per_cm3": 6.8, "formation_energy_eV_per_atom": -0.068, "band_gap_eV": 0.0, "magnetic_order": "none"}, "measured": ["Measured at an unlisted temperature: a = 5.533 Å, b = 2.829 Å and c = 11.472 Å (Acta Chemica Scandinavica, 1969; COD 9009906). The relaxed volume is 2.2% smaller. In the measured cell, the relaxed fractional coordinates put every atom within 0.04 Å of its measured place."], "notes_on_the_results": {"notes": ["Relaxed Cr₃C₂: space group Pnma, 20 atoms in the primitive cell, 8.79 Å³ per atom, 6.80 g/cm³", "Neighbours: Cr1 has 5 C at 2.02 to 2.59 Å and 11 Cr at 2.54 to 2.79 Å. Cr2 has 5 C (2 at 2.00, 1 at 2.06 and 2 at 2.11 Å) and 10 Cr at 2.52 to 2.79 Å. Cr3 has 5 C (2 at 2.02, 1 at 2.05 and 2 at 2.09 Å) and 9 Cr at 2.52 to 2.79 Å. C1 has 8 Cr at 2.00 to 2.59 Å. C2 has 7 Cr at 2.02 to 2.25 Å.", "Formation energy: −0.068 eV per atom, from antiferromagnetic bcc Cr (space group Im-3m) and graphite (space group P6_3/mmc).", "Magnetism: no moments. No lower state came from starting with parallel or opposed spins. The first, coarse run had moments, which died in the relaxation.", "Band gap (BEEF-vdW): none, so it is a metal. The density of states at the Fermi level, averaged over about 0.1 eV, is 0.78 per eV per atom."]}, "run_times": {"this_calculation": ["VASP, BEEF-vdW single point, 18 runs (20 atoms): from 1.9 min (128 k-points, light settings) to 12 min (112 k-points, spin-polarised, light settings) on 32 vCPUs, summing to 94 min.", "The learned potential PET-OMat, finite-difference Hessian to precondition DFT's relaxation, 7 runs (20 atoms): 9 to 10 s each on 4 vCPUs, summing to 66 s.", "VASP, BEEF-vdW relaxation, 7 runs (20 atoms): from 16 min (288 k-points, 3 steps) to 58 min (96 k-points, spin-polarised, 9 steps) on 32 vCPUs, summing to 3.9 h.", "VASP, BEEF-vdW single point with band energies (20 atoms, 252 k-points, bands at 150 k-points): 7.8 min on 32 vCPUs (Intel Xeon).", "Together these used 178 vCPU-hours."]}}